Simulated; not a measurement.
{"formula": "Ti2AlC", "space_group": "P6_3/mmc", "property": "relaxed structure and ground state", "method": {"name": "vdW-DF2", "program": "VASP 6.6.1", "in_general": "The crystal is relaxed with density functional theory in VASP, a plane-wave PAW code, using vdW-DF2, a nonlocal van der Waals functional, with spin. DFT starts from a learned potential's guess (PET-MAD or PET-OMat) where that lies near the starting structure, and from the starting structure too where the guess goes far. A few collinear magnetic orders are tried wherever a moment survives, and the relaxation keeps the starting symmetry unless such an order lowers it. All this is at 0 K, for perfectly ordered crystals, without zero-point energy, spin–orbit coupling or a Hubbard U. VASP gives the energies, forces and stresses, and our own optimiser moves the atoms and the cell, with the stress corrected for the finite cutoff."}, "values": {"volume_Å3_per_atom": 14.53, "density_g_per_cm3": 3.85, "formation_energy_eV_per_atom": -0.651, "band_gap_eV": 0.0, "magnetic_order": "none"}, "structure": {"cell": {"a": 3.118, "c": 13.81}, "sites": [["Ti", "4f", "1/3", "2/3", 0.5843], ["Al", "2c", "1/3", "2/3", 0.25], ["C", "2a", 0, 0, 0]], "relaxed_in": "vdW-DF2", "starting_structure": "a calculated one from the Materials Project", "before_relaxation": {"space_group": "P6_3/mmc", "cell": {"a": 3.057, "c": 13.686}, "sites": [["Ti", "4f", "1/3", "2/3", 0.584], ["Al", "2c", "1/3", "2/3", 0.25], ["C", "2a", 0, 0, 0]]}}, "notes_on_the_results": {"notes": ["Relaxed Ti₂AlC: space group P6_3/mmc, 8 atoms in the primitive cell, 14.53 Å³ per atom, 3.85 g/cm³", "Neighbours: Ti has 3 C at 2.14 Å, 3 Al at 2.91 Å and 9 Ti (3 at 2.94 and 6 at 3.12 Å). Al has 6 Ti at 2.91 Å and 6 Al at 3.12 Å [anticuboctahedron]. C has 6 Ti at 2.14 Å [CTi₆ octahedron, angles 87 to 93°].", "Formation energy: −0.651 eV per atom, from hcp Ti (space group P6_3/mmc), fcc Al (space group Fm-3m) and graphite (space group P6_3/mmc).", "Magnetism: no moments. No lower state came from starting with parallel spins.", "Band gap (vdW-DF2): none, so it is a metal. The density of states at the Fermi level, averaged over about 0.1 eV, is 0.38 per eV per atom."]}, "run_times": {"this_calculation": ["VASP, vdW-DF2 single point, 4 runs (8 atoms): from 31 s (300 k-points, light settings) to 64 s (507 k-points) on 16 vCPUs, summing to 3.1 min.", "The learned potential PET-OMat, finite-difference Hessian to precondition DFT's relaxation (8 atoms): 8 s on 4 vCPUs (AMD EPYC).", "VASP, vdW-DF2 relaxation (8 atoms, 300 k-points, 4 steps): 3.4 min on 16 vCPUs (AMD EPYC).", "VASP, vdW-DF2 single point with band energies (8 atoms, 507 k-points, bands at 114 k-points): 1.9 min on 16 vCPUs (Intel Xeon).", "Together these used 2.2 vCPU-hours."]}}